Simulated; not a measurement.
{"material": "amorphous Sn₆₉Ga₃₁ oxide", "family": "amorphous oxide semiconductors", "design": {"base": "Sn", "second": "Ga", "second_percent": 31, "third": null, "third_percent": 0, "fourth": null, "fourth_percent": 0}, "nominal_atomic_percent": {"Ga": 10.9, "O": 64.85, "Sn": 24.25}, "method": "One cell of this glass, which learned potentials quenched from the melt and DFT then relaxed. One cell's values scatter about the glass's. Springs kept the hot anions from pairing. So fast a quench leaves more disorder than a real glass has, and the composition may really crystallise or unmix. VASP then calculated the cells in r²SCAN+rVV10 at one k-point, without spin. A cell counts as relaxed if no force is over 0.15 eV/Å. A learned potential proposes how the ions follow a strain or a field, and directions in which it slides are pinned. That can leave one cell's modulus a fifth too high. The moduli are Voigt's averages, an upper bound. Neighbours are counted within 1.32 times the cation's usual distance to its three nearest anions, and their means are over the cations. The mean bond length averages each kind of bond's median. The formation energy is from the elements' crystals and molecules, whose runs had their own cutoff and k-meshes, with no correction. The electrons' responses are plain r²SCAN's. The spectrum is of independent electrons on a finer mesh, with the empty bands raised by HSE06's shift. Tauc's line is fitted where α is 30,000 to 200,000 per cm, and no gap is given where it ends well below the cells' lowest transitions. The index is at 633 nm, from ε∞ in a finite field, with that spectrum's dispersion.", "check_against_measurements": {"summary": "Against measurements on dense films and bulk glasses of oxides and oxynitrides, this method's mean error, and its root-mean-square error in a change, were: density 1% low and 5% (45 cases); Young's modulus 18% low and 21% (29 cases); index 1% high and 3% (34 cases); dielectric constant κ 3% low and 37% (76 cases); Tauc gap 13% low and 23% (31 cases, and 1 with no value). Over amorphous materials of all sorts, they were 1% high and 2% for 50 bond lengths, and 1% high and 13% for 53 coordination numbers. No formation energy or thermal conductivity was compared.", "properties": {"density": {"bar": "met", "least_change_taken_as_resolved": "12%"}, "Young's modulus": {"bar": "missed, with an error in a change of 21% (23% among films), against a bar of 11% and 64% for predicting no change", "least_change_taken_as_resolved": "26%"}, "refractive index": {"bar": "missed, with an error in a change of 4.1% among films, against a bar of 3.5% and 19% for predicting no change", "least_change_taken_as_resolved": "7%"}, "dielectric constant κ": {"bar": "missed, with an error in a change of 37% (45% among films), against a bar of 15% and 90% for predicting no change", "least_change_taken_as_resolved": "57%"}, "mean bond length": {"bar": "missed, with an error in a change of 2.7% among films, against a bar of 2% and 22% for predicting no change", "least_change_taken_as_resolved": "4%"}, "mean coordination number": {"bar": "missed, with an error in a change of 13% (15% among films), against a bar of 10% and 69% for predicting no change", "least_change_taken_as_resolved": "17%"}}}, "atoms_in_the_cell": {"Ga": 10, "O": 63, "Sn": 24}, "density_g_per_cm3": 6.438, "youngs_modulus_gpa": 142.276, "mean_coordination": 5.647, "mean_bond_length_angstrom": 2.028, "formation_energy_ev_per_atom": -1.813, "bulk_modulus_gpa": 113.29, "shear_modulus_gpa": 55.116, "failures": [], "structure_from_the_learned_potential": {"cubic_cell_side_angstrom": 10.588, "positions_angstrom": {"Ga": [[8.412, 3.501, 10.002], [7.189, 6.026, 3.184], [3.233, 2.096, 1.475], [7.077, 1.236, 4.457], [7.179, 3.101, 2.168], [10.337, 5.07, 7.792], [9.601, 6.697, 4.867], [3.048, 1.49, 8.668], [4.84, 7.179, 5.3], [0.634, 2.158, 10.58]], "O": [[7.393, 0.177, 8.465], [4.999, 8.246, 8.748], [10.143, 10.269, 3.749], [1.19, 8.842, 1.695], [6.166, 5.271, 8.58], [7.388, 2.696, 8.623], [5.896, 1.838, 2.928], [3.53, 0.131, 7.515], [10.422, 7.615, 10.041], [8.515, 7.029, 2.264], [7.545, 4.441, 6.417], [6.278, 10.523, 5.597], [3.279, 6.753, 6.546], [2.32, 8.524, 9.737], [7.376, 2.256, 0.532], [2.317, 3.009, 7.903], [9.095, 9.186, 0.855], [1.297, 5.664, 8.434], [2.223, 3.202, 0.356], [2.672, 6.157, 1.364], [8.404, 2.366, 3.47], [9.803, 10.144, 9.095], [10.408, 0.733, 0.931], [6.491, 7.11, 6.145], [3.26, 2.125, 5.264], [2.056, 0.973, 2.384], [4.586, 4.362, 6.484], [5.862, 2.441, 5.428], [0.549, 0.961, 6.822], [2.107, 10.226, 4.819], [0.232, 2.613, 4.452], [1.371, 8.716, 7.275], [10.227, 3.559, 6.787], [0.078, 3.095, 1.737], [6.285, 4.396, 3.205], [8.715, 5.256, 4.156], [8.426, 8.139, 4.59], [4.579, 1.163, 0.662], [1.799, 0.797, 9.827], [4.301, 10.507, 3.573], [9.503, 6.317, 6.679], [8.31, 1.8, 6.036], [0.87, 5.442, 3.538], [0.527, 7.721, 4.858], [5.859, 7.295, 3.611], [7.881, 8.147, 7.93], [7.434, 7.301, 10.218], [4.839, 2.211, 8.659], [9.878, 2.505, 9.321], [7.281, 10.258, 3.093], [4.228, 8.914, 1.643], [3.999, 5.6, 4.198], [5.531, 6.103, 1.112], [6.506, 10.113, 0.205], [1.883, 4.656, 5.937], [3.563, 5.849, 9.378], [3.074, 7.815, 3.781], [9.162, 9.952, 6.431], [0.358, 5.396, 0.521], [8.169, 4.582, 0.934], [4.391, 8.858, 6.039], [8.938, 5.215, 9.037], [3.323, 3.502, 2.706]], "Sn": [[8.975, 3.496, 5.162], [6.085, 3.348, 7.28], [4.077, 0.205, 5.533], [7.648, 6.152, 7.552], [9.241, 1.061, 7.748], [0.581, 9.628, 10.521], [4.581, 3.588, 4.318], [2.071, 6.347, 4.81], [8.039, 9.201, 9.696], [0.471, 9.653, 5.816], [3.04, 4.961, 7.626], [1.425, 2.643, 6.07], [3.259, 8.638, 7.815], [1.534, 4.501, 1.935], [0.033, 1.422, 2.823], [8.82, 9.036, 2.784], [7.392, 8.996, 6.179], [5.42, 6.662, 9.83], [6.22, 1.283, 9.79], [4.267, 6.96, 2.342], [9.102, 6.332, 0.409], [2.561, 9.622, 2.882], [1.697, 6.662, 10.185], [5.577, 10.491, 2.005]]}}, "structure_relaxed_by_dft": {"cubic_cell_side_angstrom": 10.551, "positions_angstrom": {"Ga": [[8.383, 3.493, 9.94], [7.143, 5.996, 3.129], [3.218, 2.101, 1.477], [7.064, 1.2, 4.404], [7.152, 3.098, 2.124], [10.328, 5.027, 7.757], [9.626, 6.627, 4.747], [3.04, 1.493, 8.677], [4.83, 7.164, 5.288], [0.633, 2.182, 0.009]], "O": [[7.286, 0.1, 8.372], [5.022, 8.187, 8.736], [10.106, 10.246, 3.747], [1.134, 8.823, 1.707], [6.187, 5.187, 8.556], [7.457, 2.6, 8.497], [5.89, 1.811, 2.874], [3.567, 0.144, 7.529], [10.391, 7.604, 9.975], [8.509, 6.999, 2.25], [7.493, 4.403, 6.335], [6.263, 10.459, 5.567], [3.282, 6.735, 6.576], [2.341, 8.51, 9.741], [7.316, 2.258, 0.463], [2.31, 3.006, 7.9], [9.053, 9.144, 0.835], [1.304, 5.637, 8.442], [2.225, 3.23, 0.358], [2.656, 6.151, 1.393], [8.408, 2.332, 3.385], [9.725, 10.165, 9.066], [10.325, 0.754, 0.93], [6.471, 7.076, 6.138], [3.234, 2.132, 5.266], [2.013, 0.991, 2.381], [4.572, 4.345, 6.463], [5.799, 2.378, 5.402], [0.54, 0.967, 6.834], [2.097, 10.222, 4.84], [0.248, 2.643, 4.424], [1.381, 8.705, 7.311], [10.156, 3.495, 6.776], [0.064, 3.124, 1.738], [6.241, 4.355, 3.223], [8.673, 5.2, 4.072], [8.423, 8.085, 4.567], [4.54, 1.149, 0.623], [1.79, 0.792, 9.829], [4.272, 10.484, 3.559], [9.497, 6.212, 6.574], [8.282, 1.773, 5.931], [0.829, 5.499, 3.565], [0.543, 7.738, 4.88], [5.845, 7.294, 3.592], [7.959, 8.067, 7.887], [7.395, 7.259, 10.188], [4.845, 2.243, 8.636], [9.883, 2.547, 9.282], [7.252, 10.187, 3.07], [4.186, 8.891, 1.616], [3.97, 5.607, 4.207], [5.525, 6.063, 1.15], [6.486, 10.057, 0.205], [1.837, 4.661, 5.954], [3.577, 5.797, 9.386], [3.05, 7.816, 3.782], [9.128, 9.941, 6.411], [0.352, 5.405, 0.55], [8.112, 4.567, 0.93], [4.363, 8.836, 6.023], [8.912, 5.201, 8.997], [3.277, 3.5, 2.736]], "Sn": [[8.948, 3.482, 5.107], [6.071, 3.307, 7.236], [4.091, 0.226, 5.528], [7.649, 6.095, 7.485], [9.169, 1.112, 7.713], [0.558, 9.621, 10.477], [4.545, 3.598, 4.331], [2.066, 6.368, 4.854], [8.004, 9.147, 9.636], [0.475, 9.628, 5.848], [3.041, 4.938, 7.629], [1.41, 2.629, 6.064], [3.279, 8.619, 7.82], [1.512, 4.51, 1.97], [10.515, 1.445, 2.815], [8.82, 9.003, 2.771], [7.399, 8.949, 6.159], [5.431, 6.586, 9.808], [6.188, 1.228, 9.723], [4.244, 6.967, 2.344], [9.075, 6.318, 0.396], [2.506, 9.613, 2.9], [1.697, 6.656, 10.169], [5.543, 10.445, 1.987]]}}, "run_times": ["melt and quench on the learned potential PET-MAD-S 1.6 (with VASP's single points, to correct its pressure), 6 runs (97 to 102 atoms): 1,896 to 4,097 s each on 16 vCPUs (AMD EPYC, Intel Xeon).", "r²SCAN+rVV10 relaxation in VASP, 6 runs (97 to 102 atoms): 831 to 5,729 s each on 16 vCPUs (AMD EPYC, Intel Xeon).", "r²SCAN response to a field in VASP, 4 runs (97 to 102 atoms): 2,050 to 3,262 s each on 16 vCPUs (AMD EPYC, Intel Xeon).", "r²SCAN+rVV10 force constants in VASP, 4 runs (97 to 102 atoms): 1,554 to 1,872 s each on 16 vCPUs (AMD EPYC, Intel Xeon).", "r²SCAN+rVV10 elastic constants in VASP, 5 runs (97 to 102 atoms): 1,982 to 2,722 s each on 16 vCPUs (AMD EPYC, Intel Xeon).", "HSE06 levels in VASP, 4 runs (97 to 102 atoms): 248 to 545 s each on 16 vCPUs (AMD EPYC).", "r²SCAN optical spectrum in VASP, 4 runs (97 to 102 atoms): 1,118 to 2,251 s each on 16 vCPUs (AMD EPYC, Intel Xeon).", "r²SCAN+rVV10 elastic constants in VASP, with no result: 2,890 s on 16 vCPUs (AMD EPYC)."]}